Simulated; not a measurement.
{"formula": "Ni5ZnGa4", "space_group": "P4/mmm", "property": "Bader charges", "method": {"name": "r²SCAN, with Bader's analysis of the density", "program": "our DFT code", "known_error": "In our tests on over 100 crystals, our DFT code's and VASP's mean charges of an element differed by 0.01 e in the median, and by about 0.3 e at most, in perchlorates, where our DFT code's match a calculation with all the electrons."}, "notes": ["A Bader charge is not an oxidation state: in a salt it's usually smaller, and in an alloy it also counts how the atoms share the space.", "Our own script averages the atoms' charges, and gives any maximum of the density on a bond between two like atoms of a non-metal or metalloid to those atoms.", "Electrons between the atoms, as in an electride, count as an atom's unless the density has a maximum there."], "values": {"mean_charges_e": {"Ni": -0.33, "Zn": 0.25, "Ga": 0.35}, "mean_basin_volumes_Å3": {"Ni": 12.0, "Zn": 11.4, "Ga": 11.7}}, "structure": {"cell": {"a": 2.879, "c": 14.295}, "sites": [["Ni", "1a", 0, 0, 0], ["Ni", "2g", 0, 0, 0.2009], ["Ni", "2g", 0, 0, 0.398], ["Zn", "1d", 0.5, 0.5, 0.5], ["Ga", "2h", 0.5, 0.5, 0.1005], ["Ga", "2h", 0.5, 0.5, 0.302]], "relaxed_in": "r²SCAN", "starting_structure": "a calculated one from the Alexandria database"}, "ground_state": {"method": "r²SCAN", "program": "our DFT code", "energy_above_hull_meV_per_atom": 34, "magnetic_order": "none"}, "run_times": {"this_property": ["Our DFT code, r²SCAN single point with Bader charges (10 atoms, 864 k-points): 50 s on 4 vCPUs (AMD EPYC)."]}}